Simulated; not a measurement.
{"formula": "CrGa4", "space_group": "Im-3m", "property": "optical response and colour of a metal", "method": {"name": "r²SCAN", "program": "dft", "known_error": "In our tests on 21 metals, its reflectance near 633 nm missed the measured one by 4 percentage points in the median, but by 19 to 28 in copper, TiN and AuAl₂, and in an earlier test by 38 in VN."}, "notes": ["The spectrum is that of independent particles, without local fields or spin–orbit coupling. The free electrons' damping isn't calculated, but taken as 0.1 eV. The transitions between bands are smeared by 0.1 eV, and their lifetimes, which would smooth peaks and dips, are left out.", "A reflectance is a flat surface's at normal incidence, and the colour is that of its mirror reflection in daylight. They and ε are means over polarisations. The film is free-standing and has that mean ε, and the sunlight is AM1.5G. The sphere is far smaller than the wavelength, and a value for a range is a mean over photon energy. The dip is the lowest clear local minimum from 390 to 750 nm, and its place is only rough."], "caution": "Some of these results are doubtful; see the notes after them.", "structure": {"cell": {"a": 5.6}, "sites": [["Cr", "2a", 0, 0, 0], ["Ga", "8c", 0.25, 0.25, 0.25]], "relaxed_in": "r²SCAN", "starting_structure": "a calculated one from the Materials Project"}, "values": {"unscreened_plasma_energy_of_free_electrons_eV": null, "lowest_plasmon_eV": null, "interband_onset_eV": null, "reflectance_percent": {"450 nm": 48, "550 nm": 53, "633 nm": 47, "650 nm": 47}, "permittivity_at_633_nm": {"ε1": 21, "ε2": 15}, "dip_in_reflectance": {"wavelength_nm": 440, "reflectance_percent": 46}, "interband_ε2": {"0.5 eV": 20, "0.75 eV": 15, "1 eV": 13, "1.25 eV": 12, "1.5 eV": 12, "2 eV": 16, "3 eV": 25, "5 eV": 11}, "colour_CIELAB": {"L*": 77, "a*": -6, "b*": 3, "C*": 7}, "sunlight_absorbed_by_an_opaque_piece_percent": 53, "daylight_through_a_10_nm_film_percent": 17, "absorption_of_a_small_sphere_in_water_um2_per_um3": {"400 to 700 nm": 7.1, "700 to 1350 nm": 2.8}, "mean_interband_ε2_from_800_to_2500_nm": 14}, "ground_state": {"method": "r²SCAN", "program": "dft", "energy_above_hull_meV_per_atom": 0, "magnetic_order": "none"}, "notes_on_the_results": {"notes": ["In this method it is a semimetal, whose few free carriers depend on how the Fermi level is smeared. Their plasma energy comes out about 1.5 eV, which is too rough to count as a value, and the plasmon gets none either.", "Up to 8 eV, the mean ε₂ of the transitions between bands has local peaks of 28 at 2.4 eV and 28 at 3.1 eV. It is already over 1 at 0.3 eV, the lowest energy that is looked at, so no onset is given.", "Between 0.5 and 5 eV, a small sphere of it in water absorbs with its most prominent peak at 2.80 eV, where its cross-section for each volume is 11 μm² per μm³ and ε is 9.7 + 18i. By 5 eV that cross-section has risen further, to 35. The sphere's plasmon needs ε₁ near −3.5 and a small ε₂."]}, "run_times": {"this_property": ["r²SCAN single point with independent-particle optics (5 atoms, 9×9×9 k-mesh, 32 empty bands): 1.7 min on 4 vCPUs (Intel Xeon)."]}}